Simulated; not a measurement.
{"material": "amorphous Ti₄₀Al₃₃Hf₂₇ oxide", "nominal_atomic_percent": {"Al": 11.64, "Hf": 9.52, "O": 64.73, "Ti": 14.11}, "how_its_cells_were_made": "The learned potential PET-MAD-S 1.6 cooled 6 melts of about 101 atoms (starting temperature 3600 to 4300 K) at 78 to 94 K/ps, with its pressure corrected to DFT's, to 45% of their starting temperature, and then to 300 K in a few ps. VASP, in r²SCAN+rVV10 without spin, then relaxed each glass's atoms and volume at 0 K. Springs kept the hot anions from pairing. So fast a quench leaves more disorder than a real glass has, and the composition may really crystallise or unmix.", "cell": "Number 5 of 6. One cell's values scatter about the glass's.", "atoms_in_the_cell": {"Al": 12, "Hf": 10, "O": 66, "Ti": 14}, "structure": {"method": "A learned potential's quench, last relaxed in r²SCAN+rVV10 by our DFT code.", "cubic_cell_side_angstrom": 10.485, "positions_angstrom": {"Al": [[3.38, 4.33, 9.37], [2.27, 0.4, 7.88], [7.36, 2.7, 7.89], [6.88, 9.26, 5.7], [2.93, 7.5, 2.53], [10.04, 10.09, 1.5], [5.73, 6.93, 6.05], [10.25, 6.79, 1.98], [9.59, 7.51, 5.31], [5.1, 5.62, 1.06], [3.24, 7.38, 9.48], [0.59, 5.3, 9.63]], "Hf": [[8.87, 4.54, 4.58], [3.48, 1.78, 3.46], [1.1, 8.35, 7.9], [8.49, 1.73, 10.26], [9.2, 10.37, 7.23], [5.2, 1.84, 0.28], [2.79, 10.06, 0.62], [8.89, 8.21, 10.12], [6.31, 2.38, 5.09], [10.29, 1.68, 4.02]], "O": [[6.58, 5.5, 0.02], [10.42, 4.66, 3.35], [0.43, 4.57, 7.98], [5.95, 7.2, 1.68], [5.86, 2.32, 7.04], [4.09, 5.95, 2.64], [5.83, 4.18, 4.1], [6.69, 7.5, 4.64], [9.41, 7.09, 3.6], [2.11, 2.02, 6.96], [5.36, 8.6, 6.48], [1.39, 6.87, 9.46], [9.13, 6.19, 9.2], [6.7, 6.21, 7.33], [4.81, 10.39, 10.15], [5.46, 9.86, 2.02], [1.92, 4.08, 10.36], [6.69, 1.9, 9.42], [9.04, 10.31, 0.03], [6.81, 0.28, 4.73], [8.51, 6.81, 1.18], [9.8, 0.64, 5.52], [2.85, 3.73, 3.15], [7.03, 1.45, 1.36], [5.61, 1.88, 3.2], [4.15, 2.78, 5.29], [8.59, 8.83, 5.84], [10.3, 2.51, 9.91], [7.01, 10.1, 7.44], [9.08, 5.96, 6.01], [9.56, 8.48, 8.26], [1.51, 6.46, 2.32], [5.37, 3.77, 1.37], [10.38, 5.26, 0.81], [2.03, 5.01, 5.4], [4.11, 0.54, 7.65], [10.36, 8.4, 1.16], [7.76, 3.73, 6.31], [8.71, 1.59, 8.1], [9.26, 0.58, 2.7], [4.4, 2.93, 9.28], [1.0, 0.38, 0.97], [8.02, 4.03, 8.87], [2.48, 9.16, 9.22], [3.13, 4.17, 7.62], [2.25, 9.6, 6.43], [7.77, 8.99, 2.59], [4.06, 0.11, 4.5], [4.89, 8.12, 9.11], [3.57, 8.04, 0.79], [3.46, 1.43, 1.45], [0.72, 7.52, 6.02], [8.09, 2.71, 3.89], [0.56, 10.38, 8.0], [2.39, 1.19, 9.55], [1.69, 0.94, 4.04], [10.41, 3.29, 5.42], [2.44, 9.28, 2.58], [0.79, 2.67, 2.03], [4.38, 5.94, 5.57], [7.04, 8.77, 10.05], [8.24, 3.47, 1.02], [3.97, 5.78, 10.12], [7.67, 5.13, 2.95], [2.9, 7.13, 7.56], [2.96, 7.77, 4.39]], "Ti": [[1.22, 4.45, 2.18], [5.34, 9.67, 8.14], [2.58, 9.7, 4.6], [6.92, 3.41, 2.39], [1.31, 2.16, 0.2], [5.52, 8.65, 0.5], [2.52, 6.7, 5.86], [3.98, 2.51, 7.27], [1.3, 3.75, 6.65], [7.43, 7.25, 2.88], [4.13, 4.78, 4.13], [8.23, 5.4, 7.61], [8.24, 5.13, 0.14], [6.89, 0.16, 2.78]]}}, "density": {"method": "The volume that VASP's r²SCAN+rVV10 gave after the learned potential's quench.", "known_error": "It was 4% from the measured density (root mean square) in 45 oxide glasses and dense films.", "g_per_cm3": 5.53}, "thermal_conductivity": {"method": "Calculated by the harmonic theory of Allen and Feldman, in r²SCAN+rVV10 without spin, by our plane-wave PAW DFT code. That relaxed the cell's atoms again at its volume, to 0.003 eV/Å, and found its force constants by perturbation theory, at 500 eV and Γ. They were interpolated to 4×4×4 wavevectors, with the long-ranged forces of the Born charges. A mode's diffusivity sums its couplings to the others by the heat flux, and we gave that sum's delta function a Gaussian's standard deviation of 1.3 meV, which is four spacings of the lower half of the modes. The modes have Bose–Einstein statistics, and the structure is frozen at every temperature. Anharmonicity, the long free paths of sound waves, any electrons' heat and a film's interfaces are left out.", "known_error": "It usually reads low, and it failed its check on films. For about 55 bulk oxide glasses at room temperature, it gave a median 0.8 of the measured value, and 0.65 to 1.1 for eight in ten. About a quarter of those were measured as diffusivities, which we multiplied by our own heat capacities. For 19 oxide and nitride films the median was 0.8 too, but that range was 0.5 to 1.6, and it predicted the changes between one laboratory's films no better than assuming none. In–Zn and In–Ga–Zn oxides read 0.45 to 0.75, and no oxide of Hf or Zr could be checked. Other temperatures are nearly unchecked, and the cold values can be much lower still, as Si₃N₄'s was at 100 K.", "at_300_k_w_per_m_k": 1.08, "along_x_y_and_z_at_300_k_w_per_m_k": [1.04, 1.1, 1.09], "by_temperature_w_per_m_k": {"100 K": 0.451, "150 K": 0.678, "200 K": 0.854, "250 K": 0.983, "300 K": 1.08, "400 K": 1.2, "500 K": 1.27, "600 K": 1.31}}, "dielectric_response": {"method": "Perturbation theory in r²SCAN+rVV10 by our DFT code, on a shifted 2×2×2 mesh, with the ions' part from the harmonic modes at Γ. One soft mode can dominate that part in a cell.", "known_error": "These weren't themselves checked against measurements. In 356 oxide cells both constants were a median 2% above those of a method in VASP, whose static constant erred by about 25% against measured oxides. That one was 1.6 to 1.8 times too high for five of nine films with much La or Zr, and only 0.4 to 0.6 of the four highest measured constants, those of Nb₂O₅, SrTa₂O₆, LaLuO₃ and a bismuth borate.", "electronic_dielectric_constant": 4.38, "static_dielectric_constant": 24.3, "mean_born_charges_e": {"Al": 3.18, "Hf": 5.06, "O": -2.34, "Ti": 4.7}}, "run_times": ["r²SCAN+rVV10 relaxation, perturbation theory with a field and Allen–Feldman sums in our DFT code (102 atoms): 559 s on 16 vCPUs (AMD EPYC)."]}